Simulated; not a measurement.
{"formula": "Cu3VS4", "space_group": "P-43m", "property": "the electronic and static permittivities, Born charges and optical vibrations at Γ", "method": {"name": "the dielectric response, starting from the crystal as relaxed in PBE+D3", "program": "our DFT code", "run_in": "PBE+D3", "as_run": ["Our DFT code calculated the response to a field and the vibrations at Γ by perturbation theory in PBE+D3, for the relaxed crystal."], "by_quantity": ["birefringence: PBE+D3, of the electrons alone, at long wavelengths; in size", "refractive index: PBE+D3, of the electrons alone, at long wavelengths"], "in_general": "Perturbation theory gives the electronic permittivity and, except in most magnets, the Born charges. Where it can't take the ground state's functional, another stands in. Harmonic vibrations give the ions' part. Against measurements, r²SCAN's electronic permittivity was typically 5% off (HSE06's 2%), at worst 31% high or 66% low, and the top frequency 3%. Across 120 crystals, r²SCAN's static permittivity was typically 4% off below 20, and 21% above. Our DFT code gives the electrons' response and force constants. A repeat uses VASP. Our own scripts take slopes where runs give only forces or Berry phases, impose symmetry and sum rules, find the modes, and apply Gonze and Lee's formulas.", "caveats": ["In our tests r²SCAN's ε∞ was 7% above measurement in GaAs, but 29% in Cu₂O, whose band edge has d states."]}, "notes": ["Our DFT code calculated the response to a field and the vibrations at Γ by perturbation theory in PBE+D3, for the relaxed crystal."], "caution": "Some of these results are doubtful; see the notes after them.", "values": {"electronic_permittivity": 7.64, "static_permittivity": 8.0, "refractive_index": 2.764, "birefringence": 0, "lowest_optical_vibration_at_Γ_in_cm⁻¹": 89, "highest_vibration_at_Γ_without_the_longitudinal_shift_in_cm⁻¹": 440, "highest_vibration_at_Γ_with_the_longitudinal_shift_in_cm⁻¹": 447}, "structure": {"cell": {"a": 5.311}, "sites": [["Cu", "3c", 0, 0.5, 0.5], ["V", "1b", 0.5, 0.5, 0.5], ["S", "4e", 0.2586, 0.2586, 0.2586]], "relaxed_in": "PBE+D3", "starting_structure": "a measured one from the Crystallography Open Database"}, "notes_on_the_results": {"notes": ["Electronic permittivity ε∞, with the ions held: 7.64. Well below the gap and above the vibrations, the mean gives a refractive index of 2.764. In PBE+D3, whose gaps are usually too narrow, the least direct gap is only 1.41 eV, so the index and the figures that follow from it may be too large. In our tests r²SCAN's ε∞ was 7% above measurement in GaAs, but 29% in Cu₂O, whose band edge has d states.", "Born charges in e, as means over directions: Cu +0.16 (principal values −0.12, +0.30 and +0.30), V +1.31, S −0.45 (principal values −1.70, +0.18 and +0.18).", "Static permittivity, with the ions free and the cell held: 8.02. Of the 0.38 that the ions add to the mean, 0.23 comes from the vibration at 440 cm⁻¹ (kinetic energy 51% V and 45% S) and 0.13 from that at 219 cm⁻¹ (41% S, 33% Cu and 26% V). The polar vibrations' mean frequency, weighted by what each adds and taken over inverse squares, is 305 cm⁻¹.", "Optical vibrations at Γ, without the longitudinal shift, in cm⁻¹: 89 (×3), 167* (×3), 219* (×3), 289 (×3), 302* (×3), 318 (×2), 381, 440* (×3). Those marked * are infrared-active. The lowest one's kinetic energy is 82% Cu and 18% S, and the highest one's 51% V and 45% S. With the field that a long polar wave brings, the highest frequency in any direction is 447 cm⁻¹."], "on_the_method": {"caveats": ["In PBE+D3, whose gaps are usually too narrow, the least direct gap is only 1.41 eV, so the index and the figures that follow from it may be too large."]}}, "run_times": {"this_calculation": ["Our DFT code, PBE+D3 DFPT Γ-point phonons, permittivity and Born charges with their ground state (8 atoms, 128 k-points, 128-point k-mesh for the field's response in a reduced basis, 896-point k-mesh for the sum of the electric susceptibility): 1.7 min on 4 vCPUs (AMD EPYC)."]}}